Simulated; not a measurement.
{"formula": "NaYPd6O8", "space_group": "Pm-3", "property": "optical response and colour of a metal", "method": {"name": "r²SCAN", "program": "dft", "known_error": "In our tests on 21 metals, its reflectance near 633 nm missed the measured one by 4 percentage points in the median, but by 19 to 28 in copper, TiN and AuAl₂, and in an earlier test by 38 in VN."}, "notes": ["The spectrum is that of independent particles, without local fields or spin–orbit coupling. The free electrons' damping isn't calculated, but taken as 0.1 eV. The transitions between bands are smeared by 0.1 eV, and their lifetimes, which would smooth peaks and dips, are left out.", "A reflectance is a flat surface's at normal incidence, and the colour is that of its mirror reflection in daylight. They and ε are means over polarisations. The film is free-standing and has that mean ε, and the sunlight is AM1.5G. The sphere is far smaller than the wavelength, and a value for a range is a mean over photon energy. The dip is the lowest clear local minimum from 390 to 750 nm, and its place is only rough."], "caution": "Some of these results are doubtful; see the notes after them.", "values": {"unscreened_plasma_energy_of_free_electrons_eV": null, "lowest_plasmon_eV": null, "interband_onset_eV": null, "reflectance_percent": {"450 nm": 34, "550 nm": 30, "633 nm": 46, "650 nm": 46}, "permittivity_at_633_nm": {"ε1": 0.57, "ε2": 13}, "dip_in_reflectance": {"wavelength_nm": 550, "reflectance_percent": 30}, "interband_ε2": {"0.5 eV": 15, "0.75 eV": 7.1, "1 eV": 7.0, "1.25 eV": 14, "1.5 eV": 11, "2 eV": 11, "3 eV": 9.8, "5 eV": 3.0}, "colour_CIELAB": {"L*": 64, "a*": 11, "b*": 0, "C*": 11}, "sunlight_absorbed_by_an_opaque_piece_percent": 62, "daylight_through_a_10_nm_film_percent": 47, "absorption_of_a_small_sphere_in_water_um2_per_um3": {"400 to 700 nm": 17, "700 to 1350 nm": 5.0}, "mean_interband_ε2_from_800_to_2500_nm": 9.9}, "structure": {"cell": {"a": 5.754}, "sites": [["Na", "1a", 0, 0, 0], ["Y", "1b", 0.5, 0.5, 0.5], ["Pd", "6f", 0.2489, 0, 0.5], ["O", "8i", 0.2586, 0.2586, 0.2586]], "relaxed_in": "r²SCAN", "starting_structure": "a calculated one from the Materials Project"}, "ground_state": {"method": "r²SCAN", "program": "dft", "energy_above_hull_meV_per_atom": 0, "magnetic_order": "none"}, "notes_on_the_results": {"notes": ["In this method it is a semimetal, whose few free carriers depend on how the Fermi level is smeared. Their plasma energy comes out about 1.0 eV, which is too rough to count as a value, and the plasmon gets none either.", "Up to 8 eV, the mean ε₂ of the transitions between bands has local peaks of 15 at 1.8 eV, 9.9 at 3.0 eV and 6.3 at 6.3 eV. It is already over 1 at 0.3 eV, the lowest energy that is looked at, so no onset is given.", "Between 0.5 and 5 eV, a small sphere of it in water absorbs with its most prominent peak at 4.04 eV, where its cross-section for each volume is 52 μm² per μm³ and ε is 0.52 + 5.0i. The sphere's plasmon needs ε₁ near −3.5 and a small ε₂.", "The remaining notes are on the crystal's structure and ground state.", "The ground state's bands, in r²SCAN, touch or overlap only slightly, and that functional can close a real gap."]}, "run_times": {"this_property": ["r²SCAN single point with independent-particle optics (16 atoms, 432 k-points, 185 bands, k·p interpolation between the k-points): 2.0 min on 4 vCPUs (AMD EPYC)."]}}